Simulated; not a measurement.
{"formula": "Li2SO4·H2O", "space_group": "P2_1", "property": "piezoelectric response", "method": {"name": "r²SCAN, from the Berry phases and stresses of strained cells, the Born charges and the vibrations at Γ, at 0 K", "program": "dft", "known_error": "In our tests of r²SCAN on three crystals like wurtzite, d₃₃ was 2 to 20% from the measured one, and a soft crystal's coefficients, or those whose electrons' and atoms' parts largely cancel, can be much further off."}, "notes": ["The H nuclei's zero-point motion is left out, and can change the response greatly where a hydrogen bond is short or a group of atoms turns easily.", "The coefficients are the independent ones of one domain, in Voigt's notation, with x along a and y in the plane of a and b. e is for a held strain, and d for a free crystal. Both change sign in the inverted crystal.", "The remaining notes are on the crystal's structure and ground state.", "The gap in r²SCAN is typically 20 to 30% too narrow, by our tests."], "caution": "Some of these results are doubtful; see the notes after them.", "structure": {"cell": {"a": 5.457, "b": 4.822, "c": 8.134, "beta": 107.04}, "sites": [["Li", "2a", 0.0593, 0, 0.3953], ["Li", "2a", 0.1958, 0.51, 0.0067], ["H", "2a", 0.4714, 0.8897, 0.3152], ["H", "2a", 0.4926, 0.633, 0.5489], ["S", "2a", 0.2088, 0.0125, 0.7918], ["O", "2a", 0.0649, 0.1243, 0.6209], ["O", "2a", 0.1025, 0.1336, 0.9241], ["O", "2a", 0.1759, 0.707, 0.7899], ["O", "2a", 0.4136, 0.9631, 0.4088], ["O", "2a", 0.481, 0.0868, 0.8289]], "relaxed_in": "r²SCAN", "starting_structure": "a measured one from the Crystallography Open Database"}, "values": {"largest_longitudinal_e_C_per_m2": 0.81, "largest_longitudinal_d_pC_per_N": null, "largest_shear_d_pC_per_N": 13.8, "size_of_hydrostatic_d_pC_per_N": null, "largest_longitudinal_g_mV_m_per_N": 198, "largest_thickness_coupling_k2_percent": null, "largest_shear_thickness_coupling_k2_percent": 6.5, "largest_clamped_film_e31f_C_per_m2": 0.47, "largest_harvesting_figure_GPa": null, "e_C_per_m2": {"e14": -0.06, "e16": 0.02, "e21": -0.26, "e22": -0.81, "e23": -0.19, "e25": 0.0, "e34": 0.14, "e36": -0.02}, "d_pC_per_N": null, "elastic_constants_GPa": {"C11": 57.8, "C12": 13.4, "C13": 22.1, "C22": 55.9, "C23": 17.8, "C33": 57.8, "C44": 29.7, "C55": 18.6, "C66": 15.4, "C15": -2.9, "C25": 3.6, "C35": 2.0, "C46": -0.8}}, "ground_state": {"method": "r²SCAN", "program": "dft", "energy_above_hull_meV_per_atom": 0, "magnetic_order": "none"}, "notes_on_the_results": {"notes": ["Strain coefficients, for a free crystal, as calculated but too unsure to count: d₁₄ = −2.1, d₁₆ = 1.0, d₂₁ = −1.7, d₂₂ = −14.7, d₂₃ = 1.8, d₂₅ = 2.1, d₃₄ = 4.6 and d₃₆ = −0.9 pC/N.", "The longitudinal e is largest in size along b, at −0.81 C/m². Of that, +0.24 comes from the electrons with the atoms held, and −1.05 from the atoms' shifts.", "The coupling k² of a plate's longitudinal thickness vibration is too unsure to count as a result, since a strain or a vibration is so soft that a small error in its stiffness would change it by more than a quarter. A shear thickness vibration's k² is up to 6.5%, with the normal along (x, y, z) = (0.04, 0.84, 0.54). Its motion is along (x, y, z) = (−0.10, −0.57, 0.82), with an e of 0.28 C/m² in size and a stiffness at zero field of 21.1 GPa. The static permittivity along that normal is 6.2.", "In a film that its substrate holds in the plane, the transverse coefficient e₃₁,f, which is the charge on its faces for a stretch in the plane, is up to 0.47 C/m² in size, with the film's normal along (x, y, z) = (−0.16, 0.60, 0.78). With that normal, e₃₁,f is −0.47 C/m² for a stretch along (x, y, z) = (0.11, 0.80, −0.59), against −0.14 for one across that. Of the −0.47, +0.20 comes from the electrons with the atoms held, and −0.67 from the atoms' shifts. Its square over the permittivity is too unsure to count as a result, since a small error in the forces would change that by more than a quarter.", "The strain coefficients d are too unsure to count one by one, since together they would change by more than a quarter with C₁₁, C₂₂, … C₆₆ each 1 GPa stiffer and the vibrations stiffer by their likely error. Most of that change comes from the vibrations, the lowest of which is at 75 cm⁻¹. So stiffened, the largest longitudinal d would be 10.6 pC/N. A plate's largest voltage coefficient g is less sensitive, and is 198 mV m/N in size, with the field along b. The largest shear coefficient is less sensitive, and is 13.8 pC/N in size, with the field along (x, y, z) = (0.08, 0.84, 0.54). The hydrostatic coefficient is too unsure to count as a result, since a small error in the forces would change it by more than a quarter. For a field along the polar axis, in whichever sense gives the larger result, the least of the three principal strain coefficients is −2.1 pC/N.", "Those oversensitive figures came out as follows: the longitudinal k² 15.7%, e₃₁,f²/ε 4.6 GPa, the largest longitudinal d 14.7 pC/N and the hydrostatic coefficient 14.6 pC/N."]}, "run_times": {"this_property": ["r²SCAN DFPT Γ-point phonons, permittivity and Born charges with their ground state (20 atoms, 48 k-points, further k-points of its own for the field's response): 35 s on 16 vCPUs (Intel Xeon).", "r²SCAN single point with Berry-phase polarisation, 8 runs (20 atoms, 75 k-points): 12 to 20 s each on 4 vCPUs (AMD EPYC), summing to 2.1 min.", "r²SCAN single point with Berry-phase polarisation (20 atoms, 75 k-points): 6 s on 16 vCPUs (AMD EPYC).", "Together these used 19 vCPU-minutes."]}}